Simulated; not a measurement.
{"formula": "IrP2O7", "space_group": "P-1", "property": "Mössbauer parameters", "of": {"nucleus": "193Ir"}, "method": {"name": "r²SCAN", "program": "dft", "known_error": "These runs use the DFT code's usual PAW data, as the ground state did."}, "notes": ["The hyperfine field rests on the calculated magnetic order, leaves out its orbital and dipolar parts, which can be as large, and isn't given as a value. It has hardly been tested at this nucleus, and may be several times off.", "Spin–orbit coupling is left out, which can move the gradients at and beside Ir. In our tests it moved some heavy elements' by next to nothing, and Bi's in Bi₂Se₃ by over half.", "The gradients are those of the magnetic state, whose order, uneven filling of the orbitals or slight distortion can give a site a gradient or an asymmetry that the structure's symmetry forbids.", "The gradient at Ir depends on how its open d shell is filled, which spin–orbit coupling, left out here, can change. In our tests on four salts of Fe with nearly degenerate d orbitals, the splittings were mostly 1.6 to 3 times too large.", "The remaining notes are on the crystal's structure and ground state.", "The magnetic orders were compared without spin–orbit coupling, which is strong on Ir, and can change which is lowest.", "r²SCAN can choose the wrong magnetic order, or give one to a crystal that really has none."], "caution": "The crystal's structure or ground state is in some doubt; see the notes after the results.", "structure": {"cell": {"a": 4.772, "b": 6.853, "c": 8.067, "alpha": 91.36, "beta": 92.03, "gamma": 106.79}, "sites": [["Ir", "1a", 0, 0, 0], ["Ir", "1h", 0.5, 0.5, 0.5], ["P", "2i", 0.0327, 0.6398, 0.2632], ["P", "2i", 0.3871, 0.7545, 0.8085], ["O", "2i", 0.1389, 0.827, 0.1631], ["O", "2i", 0.1263, 0.327, 0.5817], ["O", "2i", 0.1866, 0.5327, 0.8535], ["O", "2i", 0.2086, 0.9063, 0.822], ["O", "2i", 0.2956, 0.561, 0.3021], ["O", "2i", 0.3621, 0.2166, 0.0613], ["O", "2i", 0.4686, 0.7489, 0.6286]], "relaxed_in": "r²SCAN", "starting_structure": "a guess, made by putting other elements into another crystal's structure, and relaxing or resizing it with learned potentials"}, "values": {"sites": {"Ir1": {"isomer_shift_mm_per_s": -1.59, "quadrupole_splitting_mm_per_s": -4.24, "Vzz_1e21_V_per_m2": -27.5, "asymmetry": 0.05, "Vzz_axis": "towards a neighbouring O", "contact_hyperfine_field_T": null}, "Ir2": {"isomer_shift_mm_per_s": -1.46, "quadrupole_splitting_mm_per_s": -5.0, "Vzz_1e21_V_per_m2": -31.8, "asymmetry": 0.35, "Vzz_axis": "at 75° to its shortest bond (to O)", "contact_hyperfine_field_T": null}}, "mean_isomer_shift_mm_per_s": -1.52}, "ground_state": {"method": "r²SCAN", "program": "dft", "energy_above_hull_meV_per_atom": 0, "magnetic_order": "antiferromagnetic"}, "notes_on_the_results": {"notes": ["The parameters are for atoms at rest. Velocities are for the γ ray of 73 keV. The splitting has the sign of eQVzz, for the ground level's tabulated quadrupole moment Q of +751 mb (Stone, IAEA, INDC(NDS)-0833, 2021). A site's number counts its element's sites in the structure's order.", "At Ir1 the calculation gives a contact hyperfine field of size 36.4 T.", "At Ir2 the calculation gives a contact hyperfine field of size 38.9 T.", "By Löwdin's projections in the DFT code, Ir1's d orbitals hold 6.89 electrons, and dxy + dx²−y² − (dxz + dyz)/2 − dz² is −0.51, with z along the axis of Vzz; Ir2's d orbitals hold 6.89 electrons, and dxy + dx²−y² − (dxz + dyz)/2 − dz² is −0.52, with z along the axis of Vzz. These counts move charge from anions to cations, so they compare only between sites with like neighbours, and to about 0.03 electron. A positive imbalance makes Vzz more positive, but uneven p orbitals, which aren't counted, often outweigh it.", "The isomer shift is against Ir metal, from the density at the nucleus by a straight line that is fitted to the measured shifts of 7 sites. So few sites make the known error itself unsure, and five of them are complex ions, which we calculated in salts of our own choice.", "The remaining notes are on the crystal's structure and ground state.", "Without a U, the gap in r²SCAN of a compound with moments on an open d shell can be several times too narrow.", "We don't give the band gap with spin–orbit coupling, which is in doubt."]}, "run_times": {"this_property": ["r²SCAN single point with electric field gradients (40 atoms, 80 k-points, spin-polarised): 37 s on 16 vCPUs (Intel Xeon).", "r²SCAN single point (40 atoms, 80 k-points, spin-polarised): 66 s on 16 vCPUs (AMD EPYC).", "Together these used 27 vCPU-minutes."]}}